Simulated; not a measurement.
{"formula": "Ta9VO25", "space_group": "I-4", "property": "point defect", "of": {"defect": "F on O's site", "site": ["O", "8g", 0.1767, 0.7833, 0.0066]}, "method": {"name": "r²SCAN supercell at one k-point, searched from several starting structures in PBEsol, corrected for its size, and set against HSE06's band edges", "program": "VASP 6.6.1, with our DFT code for the band edges and the permittivity, and pydefect 0.10.1 for the correction", "known_error": "Twenty donors' levels were 0.15 eV from measured ones on average, but the seven deeper than 0.1 eV were 0.4 off and the worst 1.4; formation energies were 0.5 eV off for Schottky and Frenkel pairs, nearly all in halides, and a like calculation of neutral oxygen vacancies was 0.8 eV off."}, "notes": ["Only the nearest neighbours are listed, so longer bonds may be left out. In such a compound of Ta and V, HSE06's gap may be too wide as well as too narrow, and the levels' depths err with it. The edges' error also passes into the formation energies of charged states, and of those with a shallow or localised carrier.", "The remaining notes are on the crystal's structure and ground state.", "In our tests on thirteen oxides of pentavalent V, the gap in r²SCAN was from 13% narrower than the measured one to 30% wider, and more often wider."], "caution": "Some of these results are doubtful; see the notes after them.", "structure": {"cell": {"a": 15.734, "c": 3.828}, "sites": [["Ta", "2a", 0, 0, 0], ["Ta", "8g", 0.1033, 0.2201, 0.9984], ["Ta", "8g", 0.1184, 0.6764, 0.997], ["V", "2c", 0, 0.5, 0.25], ["O", "2b", 0, 0, 0.5], ["O", "8g", 0.0114, 0.7211, 0.9954], ["O", "8g", 0.052, 0.1157, 0], ["O", "8g", 0.0563, 0.4275, 0.4885], ["O", "8g", 0.1128, 0.2524, 0.4975], ["O", "8g", 0.1475, 0.6585, 0.5024], ["O", "8g", 0.1767, 0.7833, 0.0066]], "relaxed_in": "r²SCAN", "starting_structure": "a calculated one from the Materials Project"}, "values": {"host_band_gap_eV": 4.05, "stable_charges": [1, 0], "further_charges_may_be_stable": true, "transition_levels": [{"charges": "+1/0", "above_valence_band_eV": 3.23, "below_conduction_band_eV": 0.82, "kind": "electron localised at the defect"}], "formation_energy_with_fermi_level_at_valence_band_top_eV": {"+1": -2.91, "0": 0.32}, "formation_energy_with_fermi_level_in_mid_gap_eV": -0.89, "growth_for_these_energies": {"favours_the_defect": "most", "chemical_potentials_from_elements_at_0_K_eV": {"F": -3.62, "O": -2.6}, "in_equilibrium_with": ["solid Ta₂O₅ (structure by analogy)", "solid Ta₃O₇F from the Materials Project", "solid TaVO₄ from the Materials Project"]}, "unpaired_electrons": {"+1": 0, "0": 1}, "capture_of_a_carrier": {"charge_before": 0, "captures": "hole", "zero_phonon_line_eV": 3.23, "relaxation_energy_eV": 0.92, "mean_phonon_energy_meV": 94, "huang_rhys_factor": 9.7, "classical_barrier_to_nonradiative_capture_eV": 1.46, "emission_peak_if_radiative_eV": 2.31, "emission_width_at_300_K_eV": 0.71}}, "ground_state": {"method": "r²SCAN", "program": "our DFT code", "energy_above_hull_meV_per_atom": 0, "magnetic_order": "none"}, "notes_on_the_results": {"notes": ["Charges from +1 to −1 were calculated, in a supercell of 105 atoms whose images lie 11.5 Å apart. There, at one mean-value k-point, away from Γ, VASP relaxed ten defect structures with PBEsol, and then, with r²SCAN, the best at each charge that the defect held. A relaxation stops, often at its first step in the second functional, once it is predicted to gain under 4 meV more in the first or 8 meV in the second, and that gain is counted. One that runs out of steps may have up to 50 meV left. The size correction (after Kumagai and Oba) uses a static permittivity of 35 to 55 by axis. Of three sites it is on the one that is lowest at a charge of +1, by 0.23 and 0.31 eV in PBEsol. Its other charges were started only there, and on another site its levels may differ. Of the seven sites that O has, only three were calculated.", "Aligned by the mean electrostatic potential, HSE06's valence-band top lies 0.70 eV below r²SCAN's, and its conduction-band bottom 0.35 eV above r²SCAN's, whose gap is 3.00 eV with the supercell's settings. These values leave out spin–orbit coupling, which hardly changes the ground state's gap. Unless it is said below, a deep level stays put while those edges move, so its depth changes by that edge's shift.", "At the level (+1/0) the electron is localised on a single V (one with 4 O neighbours). Its energy is taken from the orbital that it fills, in the distorted cell with that orbital empty, since r²SCAN would spread it out, and moves with the conduction-band bottom from r²SCAN to HSE06. It isn't known whether the defect can turn negative, since no starting structure put a second electron into the first one's distortion.", "At a charge of +1, it has 2 Ta at 2.08 Å, where O had 2 Ta at 1.91 Å. At a charge of 0 the defect has the localised electron. 72% of its orbital is on one V. The V's 4 bonds to O, of 1.70 to 1.76 Å, lengthen by 0.05 Å.", "At a charge of 0 the defect can capture a hole from the valence-band top, which frees 3.23 eV. The atoms then move, by 1.9 amu^½ Å in mass-weighted distance, and give 0.92 eV to phonons, so the emission peaks at 2.31 eV. Of that relaxation, 0.30 eV is the correction for the cell's size, mostly for the ions' polarisation beyond it. The motion and its forces are only those within the cell. By the forces that set off that motion, the phonons' mean energy is 94 meV, and so the Huang–Rhys factor is 9.7. That makes the band 0.69 eV wide at half its height in the cold, and 0.71 eV at 300 K. The two states' parabolas cross 1.5 eV up, which is the classical barrier to capture without light. Any error in HSE06's gap passes into these energies. Stiff modes rule the phonons' mean energy, so the Huang–Rhys factor is a lower bound. The hole is taken from its band's edge, though by this method it first traps itself in this crystal, by 0.59 eV, which would lower the zero-phonon line by as much. In our tests in GaN, this method's emission peaks were 0.15 to 0.9 eV too low.", "At a charge of −1 the extra electrons spread widely from each of the search's usual starting structures that settled in PBEsol, whose conduction band lies too low. So four distorted starting structures were relaxed again at a k-point where that band lies 0.19 eV higher. None gave a settled structure with those electrons localised in the gap. A DX centre isn't ruled out.", "By this method an electron also traps itself in the perfect crystal, by 0.65 eV, so no more than the rest of its depth binds it to the defect.", "F₂ and O₂ are taken as no richer than at 1000 K and 1 bar, and all else is at 0 K. With the Fermi level less than 2.91 eV above the valence-band top its energy is below zero, so it would form until it had pushed the Fermi level back."]}, "run_times": {"this_property": ["Our DFT code, r²SCAN single point (35 atoms, 24 k-points): 26 s on 4 vCPUs (AMD EPYC).", "Our DFT code, HSE06 single point with band energies (35 atoms, 24 k-points, bands at 3 k-points): 5.2 min on 16 vCPUs (AMD EPYC).", "Our DFT code, r²SCAN single point with band energies (35 atoms, 40 k-points, bands at 4 k-points): 15 s on 16 vCPUs (AMD EPYC).", "Our DFT code, r²SCAN DFPT Γ-point phonons, permittivity and Born charges with their ground state (35 atoms, 24 k-points, further k-points of its own for the field's response): 2.6 min on 16 vCPUs (AMD EPYC).", "Our DFT code, r²SCAN DFPT Γ-point phonons with their ground state (35 atoms, 80 k-points): 4.8 min on 16 vCPUs (AMD EPYC).", "pydefect, finite-size charge corrections, 12 runs: 2 to 4 s each on 4 vCPUs, summing to 27 s.", "Its runs, timed or not, include those on the perfect crystal, and any on an element, but not those behind its hull of competing phases."]}}